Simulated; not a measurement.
{"material": "monolayer WS₂ on TaC(100)", "family": "contacts to monolayer semiconductors", "design": {"channel": "WS2", "contact": "TaC", "face": null}, "system": "monolayer WS₂ on TaC(100)", "channel": "WS₂", "contact": "TaC", "contact_structure": "rock salt", "contact_face": "(100)", "method": "One unstrained sheet on a slab of the contact, relaxed in r²SCAN+rVV10 by our DFT code, with 0.1 eV of Gaussian smearing, from a structure that the learned potential PET-MAD had chosen and relaxed. The free sheet's HSE06 band edges, with spin–orbit shifts from r²SCAN in VASP, are placed by the electrostatic potential at the sheet's innermost atoms. The values are the cells' weighted mean.", "check_against_measurements": {"summary": "Against published spectra of 18 monolayers on clean conductors (such as those of Bruix et al.), hole barriers were 0.20 eV off (root mean square, and 0.64 at worst), and the change from one channel to another 0.13 eV off, while three monolayer transistors' electron barriers (Xing et al. and Liu et al.) were 0.16 to 0.63 eV under the calculated ones. The change from one contact to another is much less sure: in those spectra it was 0.23 eV off, no better than predicting no change (0.20), and in devices, mostly of thicker flakes that were calculated as one sheet, it was 0.34 eV off against 0.42, a gain that rests on one laboratory's series, with only 5 of 14 large calculated changes measured at half their size or more. One more measured contact gave no result, as its relaxation didn't settle. A later comparison, with one spectrum each of MoSSe, WSSe, PtTe₂, phosphorene, arsenene and PbI₂ (such as that of Sakano et al.), was worse: their hole barriers were 0.38 eV off (0.73 for phosphorene), and a change of channel 0.41 eV, against 0.73 for predicting none. Beyond those, only the dichalcogenides of Mo and W, PtSe₂, InSe and GaSe were compared. The other properties, the metallic compounds and most of the other contacts weren't.", "properties": {"electron barrier": {"bar": "missed, with an error of 0.23 eV in a change of contact in spectra, against 0.20 for predicting no change, though it met the bar in devices and, over all the spectra, for a change of channel", "least_change_taken_as_resolved": "0.45 eV"}, "hole barrier": {"bar": "missed, with an error of 0.23 eV in a change of contact in spectra, against 0.20 for predicting no change, though it met the bar in devices and, over all the spectra, for a change of channel", "least_change_taken_as_resolved": "0.45 eV"}}, "failed": {"a barrier's change between two contacts, against spectra": "an error in a change of 0.23 eV, against a bar of 0.40 and 0.20 for predicting no change, though it beat that against devices"}}, "limits": "This is an ideal, clean and static contact to an undoped sheet, unlike a metal that is evaporated straight onto one. The free sheet's edges are moved rigidly, which leaves out the contact's screening of the gap and the mixing of their states. Barriers read from transistors can be far lower. Only pure Fe, Co and Ni have spin, and no charge density wave is looked for, though a contact's free top layer can relax into one. The sheet can shift one thin slab's work function by up to about 0.3 eV.", "caution": "Some of these results are doubtful; see the notes after them.", "definitions": "The electron barrier is the sheet's conduction edge less the Fermi level, and the hole barrier the Fermi level less its valence edge. The spacing is between the two facing planes of atoms. The work of separation parts the two without letting either relax.", "free_sheet": {"structure": "2H", "lattice_A": [3.17, 3.17], "ionisation_energy_eV": 5.89, "electron_affinity_eV": 3.823}, "values": {"electron_barrier_eV": 0.218, "hole_barrier_eV": 1.849, "work_function_of_slab_underside_eV": 3.638, "vacuum_level_change_on_adding_sheet_eV": 0.433, "rigid_work_of_separation_J_per_m2": 0.683, "spacing_between_outer_planes_A": 2.995}, "cells": [{"contact_thickness": "4 planes", "contact_strains": [0.0064, -0.0039], "area_A2": 69.6, "weight": 0.5, "values": {"electron_barrier_eV": 0.203, "hole_barrier_eV": 1.863, "work_function_of_slab_underside_eV": 3.597, "vacuum_level_change_on_adding_sheet_eV": 0.46, "rigid_work_of_separation_J_per_m2": 0.648, "spacing_between_outer_planes_A": 3.031}, "largest_force_eV_per_A": 0.012, "structure_from_learned_potential": {"cell_A": [[3.17, 0.0, 0.0], [0.0, 21.959, 0.0], [0.0, 0.0, 27.257]], "symbols": ["W", "S", "S", "W", "S", "S", "W", "S", "S", "W", "S", "S", "W", "S", "S", "W", "S", "S", "W", "S", "S", "W", "S", "S", "Ta", "Ta", "Ta", "Ta", "Ta", "Ta", "Ta", "C", "C", "C", "C", "C", "C", "C", "Ta", "Ta", "Ta", "Ta", "Ta", "Ta", "Ta", "C", "C", "C", "C", "C", "C", "C", "Ta", "Ta", "Ta", "Ta", "Ta", "Ta", "Ta", "C", "C", "C", "C", "C", "C", "C", "Ta", "Ta", "Ta", "Ta", "Ta", "Ta", "Ta", "C", "C", "C", "C", "C", "C", "C"], "positions_A": [[2.275, 8.392, 18.576], [2.283, 10.327, 20.004], [2.296, 10.104, 16.886], [3.868, 11.131, 18.372], [3.863, 13.046, 19.82], [3.84, 12.87, 16.693], [2.278, 13.877, 18.207], [2.298, 15.733, 19.738], [2.329, 15.7, 16.62], [3.887, 16.645, 18.172], [3.861, 18.418, 19.799], [3.837, 18.544, 16.671], [2.27, 19.4, 18.277], [2.284, 21.121, 19.973], [2.299, 21.337, 16.855], [3.871, 22.143, 18.478], [3.859, 23.877, 20.165], [3.852, 24.059, 17.039], [2.271, 24.875, 18.652], [2.275, 26.686, 20.257], [2.281, 26.721, 17.133], [3.86, 27.616, 18.696], [3.859, 29.51, 20.189], [3.853, 29.371, 17.061], [0.041, 18.823, 13.657], [-0.048, 15.685, 13.655], [0.038, 12.549, 13.656], [-0.016, 9.411, 13.645], [0.01, 6.276, 13.645], [0.013, 3.134, 13.645], [-0.018, -0.001, 13.645], [1.588, 20.383, 13.822], [1.582, 17.25, 13.811], [1.582, 14.119, 13.812], [1.586, 10.986, 13.824], [1.589, 7.847, 13.831], [1.584, 4.705, 13.831], [1.588, 1.562, 13.831], [1.585, 20.391, 11.477], [1.585, 17.254, 11.477], [1.585, 14.117, 11.477], [1.585, 10.98, 11.477], [1.585, 7.843, 11.477], [1.585, 4.706, 11.477], [1.585, 1.568, 11.477], [3.17, 0.0, 11.582], [3.17, 18.822, 11.582], [3.17, 15.685, 11.582], [3.17, 12.548, 11.582], [3.17, 9.411, 11.582], [3.17, 6.274, 11.582], [3.17, 3.137, 11.582], [3.17, 0.0, 9.379], [3.17, 18.822, 9.379], [3.17, 15.685, 9.379], [3.17, 12.548, 9.379], [3.17, 9.411, 9.379], [3.17, 6.274, 9.379], [3.17, 3.137, 9.379], [1.585, 1.568, 9.257], [1.585, 20.391, 9.257], [1.585, 17.254, 9.257], [1.585, 14.117, 9.257], [1.585, 10.98, 9.257], [1.585, 7.843, 9.257], [1.585, 4.706, 9.257], [1.585, 1.568, 7.213], [1.585, 20.391, 7.213], [1.585, 17.254, 7.213], [1.585, 14.117, 7.213], [1.585, 10.98, 7.213], [1.585, 7.843, 7.213], [1.585, 4.706, 7.213], [0.0, 3.137, 7.0], [0.0, 0.0, 7.0], [0.0, 18.822, 7.0], [0.0, 15.685, 7.0], [0.0, 12.548, 7.0], [0.0, 9.411, 7.0], [0.0, 6.274, 7.0]]}, "structure_after_dft": {"cell_A": [[3.17, 0.0, 0.0], [0.0, 21.959, 0.0], [0.0, 0.0, 27.257]], "symbols": ["W", "S", "S", "W", "S", "S", "W", "S", "S", "W", "S", "S", "W", "S", "S", "W", "S", "S", "W", "S", "S", "W", "S", "S", "Ta", "Ta", "Ta", "Ta", "Ta", "Ta", "Ta", "C", "C", "C", "C", "C", "C", "C", "Ta", "Ta", "Ta", "Ta", "Ta", "Ta", "Ta", "C", "C", "C", "C", "C", "C", "C", "Ta", "Ta", "Ta", "Ta", "Ta", "Ta", "Ta", "C", "C", "C", "C", "C", "C", "C", "Ta", "Ta", "Ta", "Ta", "Ta", "Ta", "Ta", "C", "C", "C", "C", "C", "C", "C"], "positions_A": [[2.296, 8.382, 18.5], [2.307, 10.328, 19.908], [2.324, 10.071, 16.785], [3.889, 11.118, 18.272], [3.868, 13.045, 19.701], [3.839, 12.85, 16.578], [2.285, 13.875, 18.093], [2.321, 15.736, 19.617], [2.355, 15.707, 16.503], [3.907, 16.66, 18.063], [3.867, 18.428, 19.691], [3.839, 18.573, 16.565], [2.28, 19.423, 18.182], [2.307, 21.128, 19.889], [2.324, 21.376, 16.766], [3.894, 22.163, 18.405], [3.878, 23.88, 20.104], [3.87, 24.086, 16.973], [2.292, 24.886, 18.596], [2.299, 26.689, 20.205], [2.304, 26.725, 17.072], [3.884, 27.615, 18.64], [3.879, 29.513, 20.121], [3.871, 29.352, 16.989], [0.041, 18.816, 13.687], [-0.048, 15.684, 13.681], [0.038, 12.553, 13.687], [-0.021, 9.418, 13.675], [0.004, 6.278, 13.67], [0.011, 3.132, 13.672], [-0.026, -0.009, 13.675], [1.583, 20.385, 13.813], [1.584, 17.251, 13.801], [1.585, 14.118, 13.801], [1.583, 10.984, 13.813], [1.588, 7.846, 13.828], [1.581, 4.705, 13.834], [1.588, 1.563, 13.829], [1.585, 20.391, 11.505], [1.585, 17.254, 11.505], [1.585, 14.117, 11.505], [1.585, 10.98, 11.505], [1.585, 7.843, 11.505], [1.585, 4.706, 11.505], [1.585, 1.568, 11.505], [3.17, 0.0, 11.621], [3.17, 18.822, 11.621], [3.17, 15.685, 11.621], [3.17, 12.548, 11.621], [3.17, 9.411, 11.621], [3.17, 6.274, 11.621], [3.17, 3.137, 11.621], [3.17, 0.0, 9.425], [3.17, 18.822, 9.425], [3.17, 15.685, 9.425], [3.17, 12.548, 9.425], [3.17, 9.411, 9.425], [3.17, 6.274, 9.425], [3.17, 3.137, 9.425], [1.585, 1.568, 9.291], [1.585, 20.391, 9.291], [1.585, 17.254, 9.291], [1.585, 14.117, 9.291], [1.585, 10.98, 9.291], [1.585, 7.843, 9.291], [1.585, 4.706, 9.291], [1.585, 1.568, 7.253], [1.585, 20.391, 7.253], [1.585, 17.254, 7.253], [1.585, 14.117, 7.253], [1.585, 10.98, 7.253], [1.585, 7.843, 7.253], [1.585, 4.706, 7.253], [0.0, 3.137, 7.064], [0.0, 0.0, 7.064], [0.0, 18.822, 7.064], [0.0, 15.685, 7.064], [0.0, 12.548, 7.064], [0.0, 9.411, 7.064], [0.0, 6.274, 7.064]]}}, {"contact_thickness": "5 planes", "contact_strains": [0.0064, -0.0039], "area_A2": 69.6, "weight": 0.5, "values": {"electron_barrier_eV": 0.232, "hole_barrier_eV": 1.835, "work_function_of_slab_underside_eV": 3.679, "vacuum_level_change_on_adding_sheet_eV": 0.406, "rigid_work_of_separation_J_per_m2": 0.719, "spacing_between_outer_planes_A": 2.958}, "largest_force_eV_per_A": 0.017, "structure_from_learned_potential": {"cell_A": [[3.17, 0.0, 0.0], [0.0, 21.959, 0.0], [0.0, 0.0, 29.494]], "symbols": ["W", "S", "S", "W", "S", "S", "W", "S", "S", "W", "S", "S", "W", "S", "S", "W", "S", "S", "W", "S", "S", "W", "S", "S", "Ta", "Ta", "Ta", "Ta", "Ta", "Ta", "Ta", "C", "C", "C", "C", "C", "C", "C", "Ta", "Ta", "Ta", "Ta", "Ta", "Ta", "Ta", "C", "C", "C", "C", "C", "C", "C", "Ta", "Ta", "Ta", "Ta", "Ta", "Ta", "Ta", "C", "C", "C", "C", "C", "C", "C", "Ta", "Ta", "Ta", "Ta", "Ta", "Ta", "Ta", "C", "C", "C", "C", "C", "C", "C", "Ta", "Ta", "Ta", "Ta", "Ta", "Ta", "Ta", "C", "C", "C", "C", "C", "C", "C"], "positions_A": [[2.27, 8.395, 20.814], [2.277, 10.328, 22.246], [2.289, 10.109, 19.128], [3.862, 11.134, 20.615], [3.856, 13.048, 22.066], [3.833, 12.874, 18.939], [2.271, 13.88, 20.453], [2.29, 15.735, 21.985], [2.319, 15.702, 18.867], [3.878, 16.647, 20.418], [3.854, 18.42, 22.044], [3.831, 18.543, 18.916], [2.263, 19.401, 20.521], [2.277, 21.123, 22.216], [2.292, 21.336, 19.098], [3.865, 22.144, 20.719], [3.854, 23.88, 22.404], [3.848, 24.058, 19.278], [2.266, 24.877, 20.889], [2.271, 26.689, 22.494], [2.276, 26.722, 19.37], [3.856, 27.618, 20.932], [3.855, 29.511, 22.426], [3.848, 29.374, 19.299], [0.04, 18.822, 15.89], [-0.045, 15.685, 15.886], [0.036, 12.549, 15.889], [-0.014, 9.412, 15.878], [0.009, 6.276, 15.878], [0.012, 3.133, 15.879], [-0.017, -0.003, 15.878], [1.588, 20.381, 16.06], [1.583, 17.25, 16.049], [1.583, 14.119, 16.05], [1.585, 10.987, 16.062], [1.589, 7.847, 16.069], [1.584, 4.704, 16.07], [1.588, 1.561, 16.069], [1.585, 20.391, 13.729], [1.585, 17.254, 13.729], [1.585, 14.117, 13.729], [1.585, 10.98, 13.729], [1.585, 7.843, 13.729], [1.585, 4.706, 13.729], [1.585, 1.568, 13.729], [3.17, 0.0, 13.795], [3.17, 18.822, 13.795], [3.17, 15.685, 13.795], [3.17, 12.548, 13.795], [3.17, 9.411, 13.795], [3.17, 6.274, 13.795], [3.17, 3.137, 13.795], [3.17, 0.0, 11.538], [3.17, 18.822, 11.538], [3.17, 15.685, 11.538], [3.17, 12.548, 11.538], [3.17, 9.411, 11.538], [3.17, 6.274, 11.538], [3.17, 3.137, 11.538], [1.585, 1.568, 11.538], [1.585, 20.391, 11.538], [1.585, 17.254, 11.538], [1.585, 14.117, 11.538], [1.585, 10.98, 11.538], [1.585, 7.843, 11.538], [1.585, 4.706, 11.538], [1.585, 1.568, 9.364], [1.585, 20.391, 9.364], [1.585, 17.254, 9.364], [1.585, 14.117, 9.364], [1.585, 10.98, 9.364], [1.585, 7.843, 9.364], [1.585, 4.706, 9.364], [0.0, 3.137, 9.281], [0.0, 0.0, 9.281], [0.0, 18.822, 9.281], [0.0, 15.685, 9.281], [0.0, 12.548, 9.281], [0.0, 9.411, 9.281], [0.0, 6.274, 9.281], [0.0, 3.137, 7.219], [0.0, 0.0, 7.219], [0.0, 18.822, 7.219], [0.0, 15.685, 7.219], [0.0, 12.548, 7.219], [0.0, 9.411, 7.219], [0.0, 6.274, 7.219], [1.585, 4.706, 7.0], [1.585, 1.568, 7.0], [1.585, 20.391, 7.0], [1.585, 17.254, 7.0], [1.585, 14.117, 7.0], [1.585, 10.98, 7.0], [1.585, 7.843, 7.0]]}, "structure_after_dft": {"cell_A": [[3.17, 0.0, 0.0], [0.0, 21.959, 0.0], [0.0, 0.0, 29.494]], "symbols": ["W", "S", "S", "W", "S", "S", "W", "S", "S", "W", "S", "S", "W", "S", "S", "W", "S", "S", "W", "S", "S", "W", "S", "S", "Ta", "Ta", "Ta", "Ta", "Ta", "Ta", "Ta", "C", "C", "C", "C", "C", "C", "C", "Ta", "Ta", "Ta", "Ta", "Ta", "Ta", "Ta", "C", "C", "C", "C", "C", "C", "C", "Ta", "Ta", "Ta", "Ta", "Ta", "Ta", "Ta", "C", "C", "C", "C", "C", "C", "C", "Ta", "Ta", "Ta", "Ta", "Ta", "Ta", "Ta", "C", "C", "C", "C", "C", "C", "C", "Ta", "Ta", "Ta", "Ta", "Ta", "Ta", "Ta", "C", "C", "C", "C", "C", "C", "C"], "positions_A": [[2.307, 8.379, 20.72], [2.32, 10.337, 22.107], [2.342, 10.051, 18.986], [3.902, 11.112, 20.464], [3.874, 13.05, 21.878], [3.836, 12.833, 18.758], [2.291, 13.871, 20.268], [2.34, 15.739, 21.785], [2.386, 15.705, 18.677], [3.928, 16.665, 20.233], [3.875, 18.43, 21.864], [3.839, 18.587, 18.741], [2.285, 19.433, 20.361], [2.322, 21.124, 22.081], [2.344, 21.399, 18.958], [3.91, 22.171, 20.606], [3.889, 23.871, 22.324], [3.88, 24.106, 19.194], [2.302, 24.89, 20.825], [2.309, 26.688, 22.441], [2.314, 26.731, 19.308], [3.894, 27.615, 20.876], [3.889, 29.521, 22.347], [3.88, 29.34, 19.215], [0.069, 18.818, 15.966], [-0.081, 15.686, 15.96], [0.064, 12.554, 15.966], [-0.036, 9.42, 15.948], [0.004, 6.279, 15.94], [0.019, 3.131, 15.942], [-0.048, -0.009, 15.949], [1.581, 20.384, 16.086], [1.583, 17.249, 16.073], [1.584, 14.117, 16.073], [1.581, 10.984, 16.086], [1.59, 7.847, 16.102], [1.575, 4.705, 16.11], [1.59, 1.562, 16.105], [1.585, 20.391, 13.83], [1.585, 17.254, 13.83], [1.585, 14.117, 13.83], [1.585, 10.98, 13.83], [1.585, 7.843, 13.83], [1.585, 4.706, 13.83], [1.585, 1.568, 13.83], [3.17, 0.0, 13.828], [3.17, 18.822, 13.828], [3.17, 15.685, 13.828], [3.17, 12.548, 13.828], [3.17, 9.411, 13.828], [3.17, 6.274, 13.828], [3.17, 3.137, 13.828], [3.17, 0.0, 11.598], [3.17, 18.822, 11.598], [3.17, 15.685, 11.598], [3.17, 12.548, 11.598], [3.17, 9.411, 11.598], [3.17, 6.274, 11.598], [3.17, 3.137, 11.598], [1.585, 1.568, 11.602], [1.585, 20.391, 11.602], [1.585, 17.254, 11.602], [1.585, 14.117, 11.602], [1.585, 10.98, 11.602], [1.585, 7.843, 11.602], [1.585, 4.706, 11.602], [1.585, 1.568, 9.386], [1.585, 20.391, 9.386], [1.585, 17.254, 9.386], [1.585, 14.117, 9.386], [1.585, 10.98, 9.386], [1.585, 7.843, 9.386], [1.585, 4.706, 9.386], [0.0, 3.137, 9.37], [0.0, 0.0, 9.37], [0.0, 18.822, 9.37], [0.0, 15.685, 9.37], [0.0, 12.548, 9.37], [0.0, 9.411, 9.37], [0.0, 6.274, 9.37], [0.0, 3.137, 7.276], [0.0, 0.0, 7.276], [0.0, 18.822, 7.276], [0.0, 15.685, 7.276], [0.0, 12.548, 7.276], [0.0, 9.411, 7.276], [0.0, 6.274, 7.276], [1.585, 4.706, 7.078], [1.585, 1.568, 7.078], [1.585, 20.391, 7.078], [1.585, 17.254, 7.078], [1.585, 14.117, 7.078], [1.585, 10.98, 7.078], [1.585, 7.843, 7.078]]}}], "notes_on_the_results": {"notes": ["in the first cell, the atoms of the sheet's lowest plane lie from 2.76 to 3.32 Å over the contact's top plane, and the barriers are means over places that differ by up to 0.16 eV", "in the second cell, the atoms of the sheet's lowest plane lie from 2.66 to 3.29 Å over the contact's top plane, and the barriers are means over places that differ by up to 0.17 eV", "in the slab's own method the sheet's conduction edge lies at +0.06 eV from the Fermi level, so with 0.1 eV of smearing electrons enter that band and hold the Fermi level there; the electron barrier uses HSE06's edge with its spin–orbit shift, which lies at +0.15 eV from that one", "some of the sheet's atoms lie about a bond's length from the contact's, so mixed states may lie in its gap"]}, "run_times": ["starting structure from the learned potential PET-MAD, 2 runs (80 to 94 atoms): 73 to 90 s each on 16 vCPUs (AMD EPYC).", "r²SCAN+rVV10 relaxation in our DFT code, 2 runs (80 to 94 atoms): 612 to 961 s each on 16 vCPUs (AMD EPYC, Intel Xeon).", "r²SCAN+rVV10 single point in our DFT code, 2 runs (80 to 94 atoms): 100 to 154 s each on 60 vCPUs (AMD EPYC).", "r²SCAN+rVV10 single points on the whole and its two parts in our DFT code, 2 runs (80 to 94 atoms): 177 to 293 s each on 16 vCPUs (AMD EPYC)."]}